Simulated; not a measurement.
{"formula": "LiTlNd2Mo4O16", "space_group": "C2/c", "property": "point defect", "of": {"defect": "O vacancy", "site": ["O", "8f", 0.235, 0.1561, 0.8651]}, "method": {"name": "HSE06 supercell at one k-point, with the atoms held where r²SCAN left them after a search in PBEsol, and corrected for its size", "program": "VASP 6.6.1, with our DFT code for the band gap and the permittivities, and pydefect 0.10.1 for the correction", "known_error": "Seven anion vacancies' levels were 0.5 eV from measured ones on average."}, "notes": ["The remaining notes are on the crystal's structure and ground state.", "Nd is calculated as trivalent, with its 4f electrons held in the core, so their moment and levels are left out. Its PAW file is pslibrary's, regenerated with an added f projector that was set by agreement with VASP.", "The gap in r²SCAN is usually too narrow, but the 4f levels that are left out, above all Pr's and Tb's, can really lie inside a wide gap, and make the real one narrower still.", "The ground state's values with spin–orbit coupling are our DFT code's without it, plus the changes that VASP finds in r²SCAN, since our DFT code can't add it with our PAW files that hold 4f electrons in the core."], "caution": "Some of these results are doubtful; see the notes after them.", "values": {"stable_charges": null, "transition_levels": null}, "structure": {"cell": {"a": 5.331, "b": 12.956, "c": 19.656, "beta": 93.43}, "sites": [["Li", "4e", 0, 0.1848, 0.25], ["Tl", "4e", 0, 0.4649, 0.25], ["Nd", "8f", -0.0001, 0.3536, 0.0337], ["Mo", "8f", 0.0127, 0.2474, 0.6495], ["Mo", "8f", 0.0168, 0.0621, 0.0929], ["O", "8f", 0.1024, 0.0936, 0.3298], ["O", "8f", 0.1263, 0.3635, 0.8296], ["O", "8f", 0.1509, 0.1658, 0.0431], ["O", "8f", 0.1704, 0.2611, 0.5694], ["O", "8f", 0.2222, 0.044, 0.6022], ["O", "8f", 0.231, 0.2119, 0.715], ["O", "8f", 0.235, 0.1561, 0.8651], ["O", "8f", 0.2452, 0.4802, 0.5401]], "relaxed_in": "r²SCAN", "starting_structure": "a calculated one from the Materials Project"}, "ground_state": {"method": "r²SCAN", "program": "our DFT code", "energy_above_hull_meV_per_atom": 0, "magnetic_order_without_4f_moments": "none"}, "notes_on_the_results": {"notes": ["Charges from +2 to −2 were calculated, in a supercell of 144 atoms whose images lie 10.3 Å apart. There, at one mean-value k-point, away from Γ, VASP relaxed 13 defect structures with PBEsol, and then, with r²SCAN, the best at each charge that the defect held. A relaxation stops, often at its first step in the second functional, once it is predicted to gain under 4 meV more in the first or 8 meV in the second, and that gain is counted. One that runs out of steps may have up to 50 meV left. The size correction (after Kumagai and Oba) uses a static permittivity of 11.8 to 16.1 by axis. Of three sites it is on the one that is lowest at a charge of +2, by 0.65 and 0.79 eV in PBEsol. Its other charges were started only there, and on another site its levels may differ. Of the eight sites that O has, only three were calculated.", "VASP then ran HSE06 on five of the defect's structures and on the perfect cell, with the atoms held. Those are the states that were stable in r²SCAN or might become so, and the hybrid hasn't tested any other charge. The valence-band top is the perfect cell's highest level, moved by r²SCAN's step from its k-point to the true top, and the gap of 3.8 eV is HSE06's by our DFT code. These values leave out spin–orbit coupling, which hardly changes the ground state's gap. The 4f electrons of Nd are held in the core, so any band edge, level or trapping that they would bring is left out.", "Its levels in HSE06 aren't settled, since not every run finished soundly.", "Counting from the valence-band top, the study from r²SCAN's energies, in the same gap, has (+2/+1) at 1.91 eV; (+1/0) at 2.78 eV; (0/−1) at 3.21 eV.", "These further numbers aren't settled. By HSE06's own states, at +2, +1, 0 and −1, (+2/+1) lies 1.82 eV above the valence-band top, (+1/0) lies 0.92 eV below the conduction-band bottom and (0/−1) lies 0.68 eV below the conduction-band bottom."]}, "run_times": {"this_property": ["Our DFT code, r²SCAN single point, 2 runs (48 atoms): 14 s (20 k-points) and 26 s (75 k-points) on 16 vCPUs (Intel Xeon).", "Our DFT code, HSE06 single point with band energies (48 atoms, 12 k-points, bands at 2 k-points): 4.5 min on 32 vCPUs (Intel Xeon).", "Our DFT code, r²SCAN single point with band energies (48 atoms, 45 k-points, bands at 4 k-points): 31 s on 16 vCPUs (Intel Xeon).", "Our DFT code, r²SCAN DFPT Γ-point phonons, permittivity and Born charges with their ground state (48 atoms, 20 k-points, 72-point k-mesh for the field's response in a reduced basis): 1.8 h on 16 vCPUs (Intel Xeon).", "pydefect, finite-size charge corrections, 18 runs: 2 to 5 s each on 4 vCPUs, summing to 51 s.", "Its runs, timed or not, include those on the perfect crystal, and the semilocal search for the defect's structures."]}}